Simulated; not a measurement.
{"formula": "TlMnCl3", "space_group": "Pm-3m", "property": "the elastic constants, and the bulk, shear and Young's moduli", "method": {"name": "small strains, starting from the crystal as relaxed in rVV10", "program": "VASP 6.6.1", "run_in": "rVV10", "as_run": ["VASP strained the relaxed crystal, in rVV10."], "in_general": "The cell is strained slightly along each independent direction, its atoms are relaxed, and the elastic constants are read from the stresses, in the ground state's own method and magnetic order. The moduli are Hill's means for a dense polycrystal at 0 K. They say how a perfect crystal gives at first, and nothing of when it yields or breaks. Our DFT code, VASP or ABINIT gives the forces and stresses, and our own scripts fit the constants to them. Outside our DFT code they also relax the atoms, and they correct VASP's stress for its cutoff."}, "notes": ["VASP strained the relaxed crystal, in rVV10."], "values": {"bulk_modulus_in_GPa": 40, "shear_modulus_in_GPa": 18, "Young's_modulus_in_GPa": 47}, "structure": {"cell": {"a": 4.995}, "sites": [["Tl", "1a", 0, 0, 0], ["Mn", "1b", 0.5, 0.5, 0.5], ["Cl", "3c", 0, 0.5, 0.5]], "relaxed_in": "rVV10", "starting_structure": "a calculated one from the Materials Project"}, "notes_on_the_results": {"notes": ["Elastic constants in GPa (atoms relaxed under strains of about 1%): C₁₁ = 66.8, C₁₂ = 27.4, C₄₄ = 17.1.", "A polycrystal, by Hill's mean: bulk modulus 40.5 GPa, shear modulus 18.1 GPa, Young's modulus 47.3 GPa, Poisson's ratio 0.31."]}, "run_times": {"this_calculation": ["The learned potential PET-OMat, finite-difference Hessian to precondition DFT's relaxation, 3 runs (10 atoms): 1 s each on 4 vCPUs (AMD EPYC), summing to 3 s.", "VASP, rVV10 relaxation in a fixed cell for the elastic constants, 3 runs (10 atoms, 4×4×4 k-mesh, spin-polarised, 1 step): 97 s to 2.8 min each on 16 vCPUs (Intel Xeon), summing to 7.0 min.", "Together these used 1.9 vCPU-hours."]}}